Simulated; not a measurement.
{"formula": "RbYHgCl6", "space_group": "P-31c", "property": "electric field gradients and quadrupole couplings", "method": {"name": "r²SCAN+rVV10", "program": "dft", "known_error": "These runs use's own PAW data, which differ from the ground state's."}, "notes": ["The gradients are for atoms at rest. Vzz is the tensor's principal value of largest size. A coupling is the size of eQVzz/h, for the isotope's tabulated quadrupole moment Q (Stone, IAEA, INDC(NDS)-0833, 2021).", "Spin–orbit coupling is left out, which can move the gradients at and beside Hg. In our tests it moved some heavy elements' by next to nothing, and Bi's in Bi₂Se₃ by over half.", "We haven't compared a gradient at Hg with measurement, so the known error doesn't cover it.", "The remaining notes are on the crystal's structure and ground state.", "The gap of a halide in r²SCAN+rVV10 is typically 25 to 35% too narrow, by our tests."], "caution": "Some of these results are doubtful; see the notes after them.", "values": {"sites": {"Rb": {"Vzz_1e21_V_per_m2": -0.68, "asymmetry": 0.0, "isotope": "87Rb", "quadrupole_coupling_size_MHz": 2.21, "highest_NQR_line_MHz": 1.1}, "Y": {"Vzz_1e21_V_per_m2": -0.53, "asymmetry": 0.0}, "Hg": {"Vzz_1e21_V_per_m2": -0.3, "asymmetry": 0.0, "Vzz_axis": "along c", "isotope": "201Hg", "quadrupole_coupling_size_MHz": 2.82, "highest_NQR_line_MHz": 1.41}, "Cl": {"Vzz_1e21_V_per_m2": 6.27, "asymmetry": 0.92, "isotope": "35Cl", "quadrupole_coupling_size_MHz": 12.4, "highest_NQR_line_MHz": 7.02}}}, "structure": {"cell": {"a": 6.921, "c": 13.832}, "sites": [["Rb", "2b", 0, 0, 0], ["Y", "2c", "1/3", "2/3", 0.25], ["Hg", "2d", "2/3", "1/3", 0.25], ["Cl", "12i", 0.0039, 0.3787, 0.1387]], "relaxed_in": "r²SCAN+rVV10", "starting_structure": "a calculated one from the Alexandria database"}, "ground_state": {"method": "r²SCAN+rVV10", "program": "dft", "energy_above_hull_meV_per_atom": 51, "magnetic_order": "none"}, "notes_on_the_results": {"notes": ["Where the asymmetry is near 1, Vzz's sign and axis say little."]}, "run_times": {"this_property": ["r²SCAN+rVV10 single point with electric field gradients (18 atoms, 75 k-points): 32 s on 4 vCPUs (Intel Xeon)."]}}